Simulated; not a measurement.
{"formula": "Ba2GaSe4", "space_group": "P2_1/c", "property": "band gap under pressure", "method": {"name": "r²SCAN+rVV10, from cells of slightly less and more volume with the shape and atoms relaxed, at 0 K", "program": "dft", "known_error": "In our tests of r²SCAN on nine mostly stiff crystals without moments, the gap's dE/d ln V was on average 1.0 eV from the measured one and its dE/dP 7 meV per GPa, though a soft crystal's error per GPa can be many times that."}, "notes": ["The remaining notes are on the crystal's structure and ground state.", "The gap in r²SCAN+rVV10 is typically 20 to 30% too narrow, by our tests."], "values": {"gap_slope_with_pressure_meV_per_GPa": -43.3, "gap_slope_with_log_volume_eV": 1.53, "least_direct_gap_slope_with_log_volume_eV": 1.53, "hydrostatic_bulk_modulus_GPa": 35.3}, "structure": {"cell": {"a": 13.229, "b": 6.438, "c": 20.62, "beta": 104.36}, "sites": [["Ba", "4e", 0.0264, 0.2316, 0.1873], ["Ba", "4e", 0.1188, 0.2373, 0.4621], ["Ba", "4e", 0.3534, 0.7437, 0.451], ["Ba", "4e", 0.3929, 0.2353, 0.2839], ["Ga", "4e", 0.1964, 0.6826, 0.6], ["Ga", "4e", 0.3858, 0.1767, 0.5982], ["Se", "4e", 0.0809, 0.7264, 0.1653], ["Se", "4e", 0.1092, 0.7355, 0.4823], ["Se", "4e", 0.1868, 0.049, 0.3255], ["Se", "4e", 0.1879, 0.0795, 0.8248], ["Se", "4e", 0.2289, 0.1893, 0.1261], ["Se", "4e", 0.3727, 0.6953, 0.1161], ["Se", "4e", 0.3844, 0.2461, 0.4852], ["Se", "4e", 0.4571, 0.7354, 0.3214]], "relaxed_in": "r²SCAN+rVV10", "starting_structure": "a calculated one from the Materials Project"}, "ground_state": {"method": "r²SCAN+rVV10", "program": "dft", "energy_above_hull_meV_per_atom": 0, "band_gap_eV": 1.29, "magnetic_order": "none"}, "notes_on_the_results": {"notes": ["With 2% less and more volume (steps of 0.02 in ln V), and the shape and atoms relaxed, the pressure changes by +0.74 and −0.67 GPa, which is a bulk modulus of 35.3 GPa. Each 1% of volume changes a by 0.26%, b by 0.29% and c by 0.44%, and the angles too.", "The r²SCAN+rVV10 gap changes by −30 meV when squeezed and by +31 meV when stretched, so dE/d ln V is 1.53 eV and dE/dP is −43.3 meV per GPa.", "The gap stays direct, so the least direct gap has nearly the same slope."]}, "run_times": {"this_property": ["r²SCAN+rVV10 relaxation in a fixed cell, 7 runs (56 atoms, 24 k-points): from 73 s (4 steps) to 1.9 min (5 steps) on 16 vCPUs, summing to 11 min.", "r²SCAN+rVV10 single point with band energies, 3 runs (56 atoms, 8 k-points, bands at 21 k-points): 34 to 82 s each on 16 vCPUs, summing to 3.0 min.", "Together these used 3.6 vCPU-hours."]}}